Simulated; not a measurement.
{"formula": "ZrTaMn4", "space_group": "R3m", "property": "relaxed structure and formation energy", "method": {"name": "r²SCAN", "program": "dft", "known_error": "On magnetic metals in our tests, it missed measured formation enthalpies by 0.08 eV per atom and volumes by 2% on average. Its competing phases and elements may have used any of our builds. Put on one zero, their energies agreed within 0.13 meV per atom in nine of ten, but about one magnetic run in fifty ended in another state."}, "notes": ["A learned potential took the relaxation's first steps, and DFT finished it. No distortion of lower symmetry was looked for, except any that an order of spins or orbitals brings, so the crystal may be unstable against one.", "The values with spin–orbit coupling rest on a further run, with no atom moved and the spins started along c. All the others leave it out.", "The hull is built from a list of measured and predicted phases of these elements, in the same method. Most of those were relaxed by a learned potential and then loosely by DFT, which in a few left the potential's cell as it was.", "In our tests the cohesive energies of 22 transition metals missed by 0.4 eV per atom on average, and a compound carries its elements' errors in proportion.", "The states at the Fermi level are averaged over about 0.1 eV.", "A label such as Mn1 counts that element's sites, in the structure's order.", "The formation energy is relative to ω-Zr (lower in r²SCAN than its usual form), bcc Ta and antiferromagnetic δ-Mn (lower in r²SCAN than its usual form).", "Our list of phases has no other structure of this formula, so none was compared.", "r²SCAN can give a metal moments that are too large, or that the real one lacks, and can choose the wrong order.", "r²SCAN's large moments on Mn made several metals' volumes over 5% too large in our tests."], "structure": {"cell": {"a": 5.161, "c": 12.023}, "sites": [["Zr", "3a", 0, 0, 0], ["Ta", "3a", 0, 0, 0.2536], ["Mn", "3a", 0, 0, 0.6268], ["Mn", "9b", 0.1662, 0.8338, 0.4605]], "relaxed_in": "r²SCAN", "before_relaxation": {"source": "a calculated one from the Alexandria database", "space_group": "F-43m", "cell": {"a": 6.935}, "sites": [["Zr", "4a", 0, 0, 0], ["Ta", "4c", 0.25, 0.25, 0.25], ["Mn", "16e", 0.6247, 0.6247, 0.6247]]}}, "values": {"formation_energy_eV_per_atom": -0.061, "energy_above_hull_meV_per_atom": 68, "cohesive_energy_eV_per_atom": 4.49, "band_gap_eV": 0.0, "states_at_fermi_level_per_eV_per_atom": 0.63, "unenhanced_sommerfeld_coefficient_mJ_per_K2_per_mol_of_atoms": 1.49, "density_g_per_cm3": 8.84, "volume_Å3_per_atom": 15.41, "magnetic_order": "ferrimagnetic", "kind_of_order_is_decided_in_this_method": true, "net_moment_μB_per_formula_unit": 4.62, "formation_energy_with_spin_orbit_eV_per_atom": -0.062, "band_gap_with_spin_orbit_eV": 0.0, "states_at_fermi_level_with_spin_orbit_per_eV_per_atom": 0.64, "dimensions_of_bonding": 3, "is_polar": true, "nearest_neighbours_Å": {"Mn–Mn": 2.49, "Zr–Mn": 2.89, "Ta–Mn": 2.9}, "neighbours": {"Zr": "12 Mn (3 at 2.89, 6 at 3.00 and 3 at 3.02 Å) and 4 Ta (1 at 3.05 and 3 at 3.13 Å)", "Ta": "12 Mn (3 at 2.90, 6 at 2.99 and 3 at 3.02 Å) and 4 Zr (1 at 3.05 and 3 at 3.13 Å)", "Mn1": "6 Mn (3 at 2.49 and 3 at 2.50 Å), 3 Ta at 3.02 Å and 3 Zr at 3.02 Å [icosahedron]", "Mn2": "6 Mn at 2.49 to 2.59 Å, 3 Zr (1 at 2.89 and 2 at 3.00 Å) and 3 Ta (1 at 2.90 and 2 at 2.99 Å) [icosahedron]"}, "lowest_mixture_of_other_formulas": [{"formula": "ZrMn2", "space_group": "P6_3/mmc", "share_of_atoms": 0.5, "formation_energy_eV_per_atom": -0.171, "structure_is_from": "the Materials Project"}, {"formula": "TaMn", "space_group": "Pm-3m", "share_of_atoms": 0.333, "formation_energy_eV_per_atom": -0.131, "structure_is_by_analogy": true}, {"formula": "Mn", "share_of_atoms": 0.167}], "energy_above_that_mixture_meV_per_atom": 68}, "notes_on_the_results": {"notes": ["The crystal's relaxation began in space group F-43m with 6 atoms in the primitive cell, and didn't keep that symmetry."]}, "run_times": {"relaxation_and_ground_state": ["The learned potential PET-OMat, first guess at the structure, which DFT may not use (6 atoms): 7 s on 4 vCPUs (AMD EPYC).", "r²SCAN single point, 3 runs (6 atoms, spin-polarised): from 10 s (5×5×5 k-mesh) to 23 s (8×8×8 k-mesh, light settings) on 4 vCPUs (AMD EPYC), summing to 55 s.", "r²SCAN relaxation (6 atoms, 8×8×8 k-mesh, spin-polarised, 5 steps): 20 s on 4 vCPUs (AMD EPYC).", "r²SCAN relaxation, 3 runs (spin-polarised): from 18 s (6 atoms, 432 k-points, 8 steps) to 25 s (12 atoms, 245 k-points, 7 steps) on 16 vCPUs (AMD EPYC), summing to 62 s.", "r²SCAN single point, 23 runs: from 6 s (6 atoms, 8×8×8 k-mesh, light settings) to 34 s (6 atoms, 8×8×8 k-mesh, spin-polarised, light settings) on 4 vCPUs (AMD EPYC), summing to 6.9 min.", "r²SCAN single point, 7 runs (12 atoms, spin-polarised): from 10 s (256 k-points, light settings) to 21 s (490 k-points) on 16 vCPUs (AMD EPYC), summing to 1.9 min.", "r²SCAN single point with band energies (6 atoms, 1,024 k-points, bands at 247 k-points, spin-polarised): 19 s on 16 vCPUs (AMD EPYC).", "r²SCAN single point with density of states (6 atoms, 6×6×6 k-mesh, 12×12×12 k-mesh for the density of states, spin-polarised): 13 s on 16 vCPUs (AMD EPYC).", "r²SCAN+SOC single point with density of states (6 atoms, 6×6×6 k-mesh, 12×12×12 k-mesh for the density of states): 26 s on 16 vCPUs (AMD EPYC).", "Together these used 96 vCPU-minutes."]}}